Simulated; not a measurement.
{"formula": "Ni5ZnGa2", "space_group": "I4/mmm", "property": "Bader charges", "method": {"name": "r²SCAN, with Bader's analysis of the density", "program": "our DFT code", "known_error": "In our tests on over 100 crystals, our DFT code's and VASP's mean charges of an element differed by 0.01 e in the median, and by about 0.3 e at most, in perchlorates, where our DFT code's match a calculation with all the electrons."}, "notes": ["Sites are numbered by element in the order of the structure's list, and are given only where an element's atoms differ by 0.05 e or more.", "A Bader charge is not an oxidation state: in a salt it's usually smaller, and in an alloy it also counts how the atoms share the space.", "Our own script averages the atoms' charges, and gives any maximum of the density on a bond between two like atoms of a non-metal or metalloid to those atoms.", "Electrons between the atoms, as in an electride, count as an atom's unless the density has a maximum there."], "structure": {"cell": {"a": 4.13, "c": 10.713}, "sites": [["Ni", "2a", 0, 0, 0], ["Ni", "8g", 0, 0.5, 0.1251], ["Zn", "2b", 0, 0, 0.5], ["Ga", "4e", 0, 0, 0.2438]], "relaxed_in": "r²SCAN", "starting_structure": "a calculated one from the Alexandria database"}, "values": {"mean_charges_e": {"Ni": -0.21, "Zn": 0.28, "Ga": 0.38}, "charges_of_unlike_sites_e": {"Ni1": -0.1, "Ni2": -0.23}, "mean_basin_volumes_Å3": {"Ni": 11.5, "Zn": 10.9, "Ga": 11.4}}, "ground_state": {"method": "r²SCAN", "program": "our DFT code", "energy_above_hull_meV_per_atom": 67, "magnetic_order": "none"}, "notes_on_the_results": {"notes": ["The remaining notes are on the crystal's structure and ground state.", "The crystal lies 67 meV per atom above another structure of this formula, one built by analogy with a form of Ni₅Ga₂Al, in space group Cmmm."]}, "run_times": {"this_property": ["Our DFT code, r²SCAN single point with Bader charges (8 atoms, 972 k-points): 25 s on 4 vCPUs (AMD EPYC)."]}}